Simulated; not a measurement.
{"formula": "Ba2Pt4AgZn3", "space_group": "P-4m2", "property": "orbital make-up of the electronic states", "method": {"name": "r²SCAN, with Löwdin's projections of the states", "program": "our DFT code", "known_error": "In our tests on 61 crystals, our DFT code and VASP agreed within 0.05 eV on a centre and 1 point on a share nine times in ten, but another choice of orbitals often changes a share by 10 to 60% of itself, and typically moves a centre by 0.1 eV, or by 0.3 for an early metal's d and 0.7 for a metal's p."}, "notes": ["Our DFT code projects the states on free atoms' orbitals, made orthogonal by Löwdin's method, and our own script averages over energy, so counts and shares are approximate.", "A shell's centre is the mean energy of the middle 80% of its filled states, over all its element's atoms, and its marks are the means around their 10% and 90% points. Its count includes its share of the bonds, so a formally empty shell has one too.", "In our tests against measurement (in arXiv:1505.05245 and arXiv:2007.11150), r²SCAN put the d states of Zn and Cd 1.6 to 3.2 eV too high.", "Energies are from the Fermi level, and states are counted down to −12 eV, or −17 for Ba 5p and Zn 3d. A shell may have gaps between its marks, so its centre is a mean and needn't be a level. Weight in a distant band can pull a mark far out, and the centre too.", "Densities of states are of both spins, and are converged to about 5%, except beside narrow peaks and in dips. Those at the Fermi level are averaged over about 0.1 eV, so beside a steep edge they take in its tail.", "The empty d shell of Ba is projected on for the shares, and not for the counts.", "The d shell of Ba is wide enough to take in part of the neighbours' states, so its weight at the Fermi level can be too high.", "These states are calculated without spin–orbit coupling, which would split Ba 5p and Pt 5d."], "caution": "Some of these results are doubtful; see the notes after them.", "structure": {"cell": {"a": 4.368, "c": 10.981}, "sites": [["Ba", "2g", 0, 0.5, 0.2458], ["Pt", "1a", 0, 0, 0], ["Pt", "1b", 0.5, 0.5, 0], ["Pt", "2g", 0, 0.5, 0.6479], ["Ag", "1c", 0.5, 0.5, 0.5], ["Zn", "1d", 0, 0, 0.5], ["Zn", "2g", 0, 0.5, 0.8791]], "relaxed_in": "r²SCAN", "starting_structure": "a calculated one from the Alexandria database"}, "values": {"filled_shells": {"Ba 5p": {"electrons_per_atom": 6.0, "centre_eV": -13.08, "lower_mark_eV": -13.3, "upper_mark_eV": -12.2}, "Pt 5d": {"electrons_per_atom": 9.4, "centre_eV": -2.66, "lower_mark_eV": -4.6, "upper_mark_eV": -1.6}, "Ag 4d": {"electrons_per_atom": 9.9, "centre_eV": -4.54, "lower_mark_eV": -5.1, "upper_mark_eV": -2.3}, "Zn 3d": {"electrons_per_atom": 10.0, "centre_eV": -7.07, "lower_mark_eV": -7.2, "upper_mark_eV": -6.6}}, "states_at_the_fermi_level_per_eV_per_atom": 0.21, "mean_states_per_eV_per_atom_in_ranges_from_the_fermi_level": {"−1.5 to 0 eV": 0.37, "−0.3 to 0 eV": 0.34, "0 to 0.3 eV": 0.17, "0 to 1.5 eV": 0.37}, "shares_at_the_fermi_level_percent": {"Pt 5d": 24, "Ba 5d": 19, "Ag 4d": 2, "Zn 3d": 1, "the rest": 55}, "states_at_the_fermi_level_per_eV_per_atom_of_its_element": {"Ba 5d": 0.2, "Pt 5d": 0.13, "Ag 4d": 0.034, "Zn 3d": 0.006}}, "ground_state": {"method": "r²SCAN", "program": "our DFT code", "energy_above_hull_meV_per_atom": 89, "magnetic_order": "none"}, "notes_on_the_results": {"notes": ["Within 1.5 eV of the Fermi level the density of states, per eV and atom and averaged over about 0.1 eV, is highest (0.71) at the lower end of that range. Within 1.5 eV of the Fermi level it is lowest (0.16) at +0.15 eV.", "The rest of the states lies in shells that aren't named, such as most elements' outer s, or in no orbital, as between the atoms. At the Fermi level it is so large that the named shells are a poor description. Most metals' empty p shells aren't projected on, so their neighbours' counts and shares take in part of that weight."]}, "run_times": {"this_property": ["Our DFT code, r²SCAN single point with density of states, 2 runs (10 atoms, 256 k-points, 1,350-point k-mesh for the density of states): 47 to 49 s each on 16 vCPUs (Intel Xeon).", "Of these, the runs added for the analysis of the shells (methods run: r²SCAN) used 13 vCPU-minutes.", "Of these, the runs added for the analysis of the Fermi level (methods run: r²SCAN) used 13 vCPU-minutes.", "A calculation may also rest on runs that weren't added for it."]}}